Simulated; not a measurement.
{"formula": "RhPd2Cu9", "space_group": "P4/mmm", "property": "Bader charges", "method": {"name": "r²SCAN, with Bader's analysis of the density", "program": "our DFT code", "known_error": "In our tests on over 100 crystals, our DFT code's and VASP's mean charges of an element differed by 0.01 e in the median, and by about 0.3 e at most, in perchlorates, where our DFT code's match a calculation with all the electrons."}, "notes": ["A Bader charge is not an oxidation state: in a salt it's usually smaller, and in an alloy it also counts how the atoms share the space.", "Our own script averages the atoms' charges, and gives any maximum of the density on a bond between two like atoms of a non-metal or metalloid to those atoms.", "Electrons between the atoms, as in an electride, count as an atom's unless the density has a maximum there."], "values": {"mean_charges_e": {"Rh": -0.39, "Pd": -0.4, "Cu": 0.13}, "mean_basin_volumes_Å3": {"Rh": 15.6, "Pd": 15.6, "Cu": 11.2}}, "structure": {"cell": {"a": 3.658, "c": 11.034}, "sites": [["Rh", "1a", 0, 0, 0], ["Pd", "2g", 0, 0, 0.3328], ["Cu", "1c", 0.5, 0.5, 0], ["Cu", "2e", 0, 0.5, 0.5], ["Cu", "2h", 0.5, 0.5, 0.3328], ["Cu", "4i", 0, 0.5, 0.165]], "relaxed_in": "r²SCAN", "starting_structure": "a calculated one from the Alexandria database"}, "ground_state": {"method": "r²SCAN", "program": "our DFT code", "energy_above_hull_meV_per_atom": 18, "magnetic_order": "none"}, "run_times": {"this_property": ["Our DFT code, r²SCAN single point with Bader charges (12 atoms, 588 k-points): 35 s on 4 vCPUs (AMD EPYC)."]}}